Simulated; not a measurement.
{"formula": "Ag3Rh(PO4)2", "space_group": "C2/m", "property": "relaxed structure and formation energy", "method": {"name": "r²SCAN", "program": "dft", "known_error": "On oxides and halides in our tests, it missed measured formation enthalpies by 0.07 eV per atom and volumes by 1% on average. Its competing phases and elements may have used any of our builds. Put on one zero, their energies agreed within 0.13 meV per atom in nine of ten, but about one magnetic run in fifty ended in another state."}, "notes": ["A learned potential took the relaxation's first steps, and DFT finished it. No distortion of lower symmetry was looked for, except any that an order of spins or orbitals brings, so the crystal may be unstable against one.", "The hull is built from a list of measured and predicted phases of these elements, in the same method. Most of those were relaxed by a learned potential and then loosely by DFT, which in a few left the potential's cell as it was.", "In our tests the cohesive energies of 22 transition metals missed by 0.4 eV per atom on average, and a compound carries its elements' errors in proportion.", "A label such as Ag1 counts that element's sites, in the structure's order.", "The formation energy is relative to fcc Ag, fcc Rh, black P (measured enthalpies usually start from red P or else from white P, which lies higher) and O₂ molecules.", "Our list of phases has no other structure of this formula, so none was compared.", "r²SCAN puts Cu's and Ag's filled d levels too high, so such a compound's gap is typically 0.8 to 1.5 eV too narrow, and can close."], "values": {"formation_energy_eV_per_atom": -1.44, "energy_above_hull_meV_per_atom": 2, "cohesive_energy_eV_per_atom": 4.55, "band_gap_eV": 1.58, "gap_is_direct": false, "least_direct_gap_eV": 1.91, "density_g_per_cm3": 6.15, "volume_Å3_per_atom": 11.88, "magnetic_order": "none", "dimensions_of_bonding": 3, "is_polar": false, "nearest_neighbours_Å": {"P–O": 1.52, "Rh–O": 2.04, "Ag–O": 2.21}, "neighbours": {"Ag1": "6 O (2 at 2.21 and 4 at 2.71 Å, the nearest two 180° apart) and 2 Ag at 3.11 Å", "Ag2": "8 O at 2.32 to 2.88 Å and 1 Ag at 3.11 Å", "Rh": "6 O at 2.04 Å [RhO₆ octahedron, angles 85 to 95°]", "P": "4 O (1 at 1.52, 1 at 1.53 and 2 at 1.57 Å)", "O1": "1 P at 1.52 Å, 1 Rh at 2.04 Å (P–O–Rh 134°) and 1 Ag at 2.65 Å", "O2": "1 P at 1.53 Å and 4 Ag (1 at 2.21, 1 at 2.32 and 2 at 2.79 Å)", "O3": "1 P at 1.57 Å, 1 Rh at 2.04 Å (P–O–Rh 131°) and 3 Ag (1 at 2.50, 1 at 2.71 and 1 at 2.88 Å)"}, "shortest_distances_of_other_pairs_Å": {"Ag–P": 3.04, "Ag–Rh": 3.54}, "lowest_mixture_of_other_formulas": [{"formula": "Ag3PO4", "space_group": "C2/c", "share_of_atoms": 0.571, "formation_energy_eV_per_atom": -1.234, "structure_is_by_analogy": true}, {"formula": "RhPO4", "space_group": "Imma", "share_of_atoms": 0.429, "formation_energy_eV_per_atom": -1.72, "structure_is_from": "the Materials Project"}], "energy_above_that_mixture_meV_per_atom": 2}, "structure": {"cell": {"a": 8.481, "b": 5.378, "c": 7.307, "beta": 93.42}, "sites": [["Ag", "2a", 0, 0, 0], ["Ag", "4i", 0.3262, 0, 0.826], ["Rh", "2c", 0, 0, 0.5], ["P", "4i", 0.3409, 0, 0.3074], ["O", "4i", 0.238, 0, 0.4714], ["O", "4i", 0.2447, 0, 0.1229], ["O", "8j", 0.0481, 0.2673, 0.6936]], "relaxed_in": "r²SCAN", "before_relaxation": {"source": "a guess, made by putting other elements into another crystal's structure, and relaxing or resizing it with learned potentials", "space_group": "C2/m", "cell": {"a": 8.548, "b": 5.368, "c": 7.317, "beta": 94.81}, "sites": [["Ag", "2a", 0, 0, 0], ["Ag", "4i", 0.3425, 0, 0.8385], ["Rh", "2c", 0, 0, 0.5], ["P", "4i", 0.3375, 0, 0.3075], ["O", "4i", 0.2348, 0, 0.4672], ["O", "4i", 0.2426, 0, 0.1191], ["O", "8j", 0.0524, 0.2671, 0.6923]]}}, "notes_on_the_results": {"notes": ["Through its 6 O, Ag1 shares faces with 2 Ag, edges with 4 Ag and 2 Rh, and corners with 6 P. Through its 8 O, Ag2 shares faces with 1 Ag and 1 Rh, edges with 4 Ag and 3 P, and corners with 6 Ag, 2 Rh and 2 P. Through its 6 O, Rh shares faces with 2 Ag, edges with 2 Ag, and corners with 4 Ag and 6 P. Through its 4 O, P shares edges with 3 Ag, and corners with 5 Ag and 3 Rh.", "The Ag₃PO₄ in the mixture lies 12 meV per atom below a measured form, which is in space group P-43n (COD 1007043).", "No moments survive from a start with parallel spins.", "The band gap is indirect, from the zone-boundary point k = (1, 0, 0) to Γ. The least direct gap lies at a point near k = (0.03, 0.44, 0.49). Here k is in the reciprocal axes of the conventional cell."]}, "run_times": {"relaxation_and_ground_state": ["The learned potential PET-MAD, first guess at the structure, which DFT may not use (14 atoms): 15 s on 4 vCPUs (AMD EPYC).", "r²SCAN single point, 2 runs (14 atoms): 18 s (63 k-points, spin-polarised) and 18 s (240 k-points) on 4 vCPUs (AMD EPYC).", "r²SCAN relaxation (14 atoms, 63 k-points, 8 steps): 9 s on 16 vCPUs (AMD EPYC).", "r²SCAN single point with band energies (14 atoms, 64 k-points, bands at 113 k-points): 8 s on 16 vCPUs (AMD EPYC).", "r²SCAN single point with band energies, 2 runs (14 atoms, 64 k-points): 13 s (bands at 15 k-points) and 17 s (bands at 25 k-points) on 4 vCPUs (AMD EPYC).", "Together these used 9.9 vCPU-minutes."]}}